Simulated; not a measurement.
{"formula": "CaF2", "space_group": "Fm-3m", "property": "a first look at the mean thermal expansion and, from orthorhombic up, each axis's", "method": {"name": "quasi-harmonic phonons in a learned potential, starting from the crystal as relaxed in r²SCAN", "program": "the learned potential PET-OMat", "settings": {"potential": "PET-OMat"}, "run_in": "PET-OMat", "by_quantity": ["bulk modulus: PET-OMat, Reuss's bound at 300 K, on a structure that the potential relaxed and DFT didn't", "Grüneisen parameter, linear thermal expansion: PET-OMat, quasi-harmonic to first order, on a structure that the potential relaxed and DFT didn't, at 300 K", "heat capacity: PET-OMat, quasi-harmonic to first order, at constant pressure, on a structure that the potential relaxed and DFT didn't, at 300 K"], "in_general": "The potential, not DFT, relaxes the crystal, whose phonons are calculated with it pulled and pushed. Grüneisen's relation gives the expansion, at the volume of 0 K. A potential's phonons can change erratically with strain. Which axis expands most is often wrong. The potential gives the forces and stresses. Our own scripts relax the crystal and take its compliance and force constants by finite differences, phonopy interpolates those, and the scripts sum over the modes.", "caveats": ["This first-order formula was chosen here over the full quasi-harmonic one because it matched measured expansions better, and this crystal may have been among those compared."]}, "notes": ["Thermal expansion, quasi-harmonic to first order, in the learned potential PET-OMat, which learned PBE. The potential itself relaxed the crystal, to 13.98 Å³ per atom, and every value here is for that structure, which DFT didn't relax. The phonons are on a dense mesh, with the crystal pulled and pushed a little. It leaves out electrons, spins, defects, melting and other changes of phase, and any anharmonicity beyond the modes' shift with strain."], "structure": {"cell": {"a": 5.439}, "sites": [["Ca", "4a", 0, 0, 0], ["F", "8c", 0.25, 0.25, 0.25]], "relaxed_in": "r²SCAN", "starting_structure": "a measured one from the Crystallography Open Database"}, "values": {"mean_linear_thermal_expansion_at_300_K_by_a_learned_potential_in_10⁻⁶/K": 21.3, "mean_linear_thermal_expansion_from_300_to_1000_K_by_a_learned_potential_in_10⁻⁶/K": null, "mean_Grüneisen_parameter_at_300_K_by_a_learned_potential": 1.83, "thermal_pressure_coefficient_at_300_K_by_a_learned_potential_in_MPa/K": 4.78, "Reuss_bulk_modulus_at_300_K_by_a_learned_potential_in_GPa": "71.6 (and 78.2 at 0 K without vibrations)", "heat_capacity_at_constant_pressure_at_300_K_by_a_learned_potential_in_J/(K·mol_of_atoms)": 23.0, "thermal_expansion_along_a_at_300_K_by_a_learned_potential_in_10⁻⁶/K": 21.3, "thermal_expansion_along_b_at_300_K_by_a_learned_potential_in_10⁻⁶/K": 21.3, "thermal_expansion_along_c_at_300_K_by_a_learned_potential_in_10⁻⁶/K": 21.3}, "notes_on_the_results": {"notes": ["At 300 K the mean linear coefficient is 21.3 × 10⁻⁶/K. The mean coefficient is 10.8 at 100 K, 18.8 at 200 K, 22.2 at 400 K, 22.7 at 500 K and 23.2 at 700 K. By 1000 K its mean length has changed by over 1.7%, beyond which this first-order theory isn't trusted. At face value, and if the crystal stays solid, it gives an average of 22.9 from 300 to 1000 K, which isn't counted as a result. The modes and the stiffness are kept as at 0 K, so a real crystal's coefficient usually rises further when hot.", "At 300 K the coefficient is the mean Grüneisen parameter, 1.83, times the heat capacity, 2.61 J/(K cm³), over three times the bulk modulus, 74.9 GPa by Reuss's bound, all at the volume that zero-point motion gives at 0 K. The first two multiply to the thermal pressure coefficient, by which the pressure rises at fixed volume: 4.78 MPa/K.", "The lowest third of the modes, at 148 cm⁻¹ on average and with 55% of their kinetic energy on F, have a Grüneisen parameter of 1.91, and add 7.9 × 10⁻⁶/K to the mean coefficient. For the middle third (237 cm⁻¹, 59% on F) those are 2.12 and 8.2, and for the highest (327 cm⁻¹, 86% on F) 1.43 and 5.1.", "Zero-point motion changes the static crystal's volume by +1.15%, and warming to 300 K by a further +1.20%. That takes the bulk modulus from the static crystal's 78.2 GPa to 71.6. The heat capacity at 300 K is 22.2 J/(K·mol of atoms) at constant volume, and 23.0 at constant pressure."]}, "run_times": {"this_calculation": ["The learned potential PET-OMat, relaxation (3 atoms): 8 s on 4 vCPUs (AMD EPYC).", "The learned potential PET-OMat, relaxation, and quasi-harmonic phonons in supercells (3-atom unit cell): 27 s on 4 vCPUs (AMD EPYC).", "Together these used 2.3 vCPU-minutes."]}}